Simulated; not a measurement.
{"formula": "Tl2MnGeTe4", "space_group": "I-42m", "property": "relaxed structure and formation energy", "method": {"name": "r²SCAN+rVV10", "program": "our DFT code", "known_error": "On compounds with a large volume per atom in our tests, it missed measured formation enthalpies by 0.06 eV per atom and volumes by 1.7% on average. Its competing phases and elements may have used one too. Put on one zero, their energies agreed within 0.13 meV per atom in nine of ten, but about one magnetic run in fifty ended in another state."}, "notes": ["A learned potential took the relaxation's first steps, and DFT finished it. No distortion of lower symmetry was looked for, except any that an order of spins or orbitals brings, so the crystal may be unstable against one.", "The values with spin–orbit coupling rest on a further run, with no atom moved and the spins started along c. All the others leave it out. In our tests on six compounds, our DFT code and VASP differed by 0.01 eV per atom on average in the coupling's effect on the formation energy.", "The hull is built from a list of measured and predicted phases of these elements, in the same method. Most of those were relaxed by a learned potential and then loosely by DFT, which in a few left the potential's cell as it was.", "In our tests the cohesive energies of 22 transition metals missed by 0.4 eV per atom on average, and a compound carries its elements' errors in proportion.", "Without spin–orbit coupling, which lowers free atoms of Tl, Pb, Bi and Po, the cohesive energy is too high.", "Our list of phases has no other structure of this formula, so none was compared.", "Its gap is called direct or indirect in the zone of the magnetic cell, which is twice as large as the crystal's primitive cell and folds its bands.", "Its two gaps alone don't show whether spin–orbit coupling has inverted the bands.", "Without a U, the gap in r²SCAN+rVV10 of a compound with moments on an open d shell can be several times too narrow.", "With spin–orbit coupling a gap in r²SCAN+rVV10 is usually too narrow, unless the bands are inverted, so it needn't be nearer the real one than the gap without.", "r²SCAN+rVV10 can choose the wrong magnetic order, or give one to a crystal that really has none."], "caution": "Some of these results are doubtful; see the notes after them.", "structure": {"cell": {"a": 8.46, "c": 6.931}, "sites": [["Tl", "4c", 0, 0.5, 0], ["Mn", "2a", 0, 0, 0], ["Ge", "2b", 0, 0, 0.5], ["Te", "8i", 0.1711, 0.1711, 0.265]], "relaxed_in": "r²SCAN+rVV10", "before_relaxation": {"source": "a measured one from the Crystallography Open Database", "space_group": "I-42m", "cell": {"a": 8.399, "c": 6.963}, "sites": [["Tl", "4c", 0, 0.5, 0], ["Mn", "2a", 0, 0, 0], ["Ge", "2b", 0, 0, 0.5], ["Te", "8i", 0.1729, 0.1729, 0.2684]]}}, "values": {"formation_energy_eV_per_atom": -0.337, "energy_above_hull_meV_per_atom": 0, "cohesive_energy_eV_per_atom": 3.12, "band_gap_eV": 0.54, "gap_is_direct": false, "least_direct_gap_eV": 0.57, "density_g_per_cm3": 7.01, "volume_Å3_per_atom": 31.0, "magnetic_order": "antiferromagnetic", "kind_of_order_is_decided_in_this_method": true, "net_moment_μB_per_formula_unit": 0.0, "formation_energy_with_spin_orbit_eV_per_atom": -0.3, "band_gap_with_spin_orbit_eV": 0.43, "dimensions_of_bonding": 3, "is_polar": false, "nearest_neighbours_Å": {"Ge–Te": 2.62, "Mn–Te": 2.75, "Tl–Tl": 3.47}, "neighbours": {"Tl": "2 Tl at 3.47 Å and 8 Te (4 at 3.53 and 4 at 3.63 Å)", "Mn": "4 Te at 2.75 Å [MnTe₄ tetrahedron, angles 96 to 116°]", "Ge": "4 Te at 2.62 Å [GeTe₄ tetrahedron, angles 103 to 113°]", "Te": "1 Ge at 2.62 Å, 1 Mn at 2.75 Å (Ge–Te–Mn 80°) and 4 Tl (2 at 3.53 and 2 at 3.63 Å)"}, "shortest_distances_of_other_pairs_Å": {"Mn–Ge": 3.47}, "lowest_mixture_of_other_formulas": [{"formula": "Tl2GeTe3", "space_group": "Pnma", "share_of_atoms": 0.75, "formation_energy_eV_per_atom": -0.247, "structure_is_from": "the Materials Project"}, {"formula": "MnTe", "space_group": "P4/nmm", "share_of_atoms": 0.25, "formation_energy_eV_per_atom": -0.568, "structure_is_from": "our own calculations"}], "energy_above_that_mixture_meV_per_atom": -10}, "measured": ["Measured at 175 K: a = 8.399 Å and c = 6.963 Å (McGuire et al., Chemistry of Materials, 2005; COD 4000661). The relaxed volume is 1.0% larger. In the measured cell, the relaxed fractional coordinates put every atom within 0.04 Å of its measured place.", "Measured: volume 30.70 Å³/atom (175 K, diffraction)."], "repeats": [{"of": "relaxation and ground state", "report": ["VASP relaxed Tl₂MnGeTe₄ again in r²SCAN+rVV10, from our DFT code's structure but with its own starting spins, with VASP's own PAW files and energies of the elements. Our DFT code's values are in brackets.", "It has space group I-42m, with a = 8.465 Å (8.460 Å), c = 6.953 Å (6.931 Å), and no atom shifted by more than 0.002 Å within the cell.", "Formation energy: −0.338 eV per atom (−0.337).", "Volume: 31.14 Å³ per atom (31.00).", "Gap: 0.55 eV (0.54).", "Net moment: 0.00 μB per formula unit (0.00).", "Largest site moment: 4.38 μB (4.37).", "Magnetism: antiferromagnetic, with no net moment. Spins are opposed in all of the Mn–Mn pairs at 6.92 Å and in none at 6.95 Å. The spins form alternating (100) layers, 4.2 Å apart. The moments within atomic spheres, whose radii are about 0.4 of each atom's shortest bond and so grow with it, are Mn ±4.38 μB.", "This is the lowest state found from four collinear starts. On the structure relaxed from parallel spins, rougher runs with fewer k-points give the states these energies in meV per Mn, by the share of Mn–Mn pairs that are opposed: this order (4/5 at 6.93 Å), −21; 3/5 at 6.93 Å, −19.9; 2/5 at 6.93 Å, −13.4; parallel, 0. With each relaxed and with the full k-points, this state lies 21 meV per Mn below parallel spins."], "run_times": {"this_calculation": ["The learned potential PET-OMat, finite-difference Hessian to precondition DFT's relaxation, 4 runs: from 12 s to 15 s (both of those: 8 atoms) on 4 vCPUs (AMD EPYC), summing to 51 s."]}}], "notes_on_the_results": {"notes": ["The formation energy is relative to hcp Tl, antiferromagnetic δ-Mn (lower in r²SCAN+rVV10 than its usual form), diamond Ge and trigonal Te.", "The MnTe in the mixture lies 12 meV per atom below its usual form, which is in space group P6_3/mmc (COD 1537607).", "The relaxed crystal is itself among the listed phases, one from the Materials Project, and the Materials Project or the COD lists a sample in its space group.", "A non-collinear magnetic order, of which none was calculated, is likely to be lower.", "In its magnetic order, a distortion shifts atoms by up to 0.02 Å, which is averaged out in the structure that is given."]}, "run_times": {"relaxation_and_ground_state": ["Our DFT code, r²SCAN+rVV10 single point, 6 runs (spin-polarised): from 12 s (8 atoms, 32 k-points) to 29 s (8 atoms, 6×6×6 k-mesh) on 4 vCPUs (AMD EPYC), summing to 1.7 min.", "Our DFT code, r²SCAN+rVV10 single point, 4 runs (16 atoms, spin-polarised): from 8 s (30 k-points) to 17 s (64 k-points, light settings) on 16 vCPUs (AMD EPYC), summing to 52 s.", "Our DFT code, r²SCAN+rVV10 relaxation, 4 runs (spin-polarised): from 15 s (8 atoms, 192 k-points, 4 steps) to 32 s (16 atoms, 108 k-points, 5 steps) on 16 vCPUs (AMD EPYC), summing to 93 s.", "Our DFT code, r²SCAN+rVV10 single point with band energies, 3 runs (16 atoms, 108 k-points, spin-polarised): from 45 s (bands at 44 k-points) to 61 s (bands at 74 k-points) on 16 vCPUs (AMD EPYC), summing to 2.6 min.", "Our DFT code, r²SCAN+rVV10+SOC single point with band energies, 2 runs (16 atoms, 30 k-points): 3.6 min (bands at 11 k-points) and 29 min (with a search for the band edges over many further k-points) on 16 vCPUs (AMD EPYC).", "Together these used 10 vCPU-hours."]}}